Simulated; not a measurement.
{"formula": "Co2FeGa", "space_group": "Fm-3m", "property": "lattice thermal conductivity", "of": {"temperature_K": 600}, "method": {"name": "the phonons' Boltzmann equation with three-phonon, four-phonon and isotope scattering but none by electrons or spins, and wave-like tunnelling between branches, on forces from r²SCAN", "program": "The DFT code, phono3py 4.13 and FourPhonon 1.3, with our own scripts for the force constants", "known_error": "In our test on six metals, against the lattice's part in published calculations that have the electrons' scattering, three came within 15% and three were about 2 to 4 times too high, and four carbides and nitrides that we checked for their high values were 4 to 9 times too high."}, "notes": ["The crystal is taken as perfectly ordered, and any mixing of its elements on one kind of site, as in a solid solution, would usually lower the conductivity, and greatly if their masses differ widely.", "The conductivity is a mean over directions, for the perfect lattice as it is at 0 K, whether or not that survives to this temperature.", "The force constants were fitted to the forces in 72 randomly displaced supercells, without the long-range forces of Born charges, which need a gap.", "The forces are those of its ferromagnetic order at 0 K. Heat that the spins carry is left out, and so is their scattering of phonons.", "In r²SCAN the crystal has no gap, or one of under 0.1 eV. Heat that electrons carry, which is most of a good metal's, is left out, and so is their scattering of phonons. In our test, InAs, InSb and black phosphorus, whose calculated gaps are under 0.1 eV, came within 13% of their measured conductivities. Cu, TiC and θ-TaN came within 15% of the lattice's part in published calculations that have that scattering, but W was 4 times as high. Al was about 2 to 3.5 times as high as published even without it.", "The strongest bonds set the cubic forces' share, which says little of a loosely held atom.", "The carriers' medians are weighted by the heat that each mode carries, and that of the free path needn't be the product of the other two. These medians follow whichever modes still carry the heat, so more scattering can raise them.", "Branches are counted from the lowest at each wavevector.", "The phonons' mesh has 3,375 wavevectors, and a listed mode's share of the heat is that of all its equivalent wavevectors together. The modes nearest Γ also stand for the longer waves that the mesh misses, so their shares, and those of the lowest frequencies, depend on the mesh. The four-phonon rates are sampled at random, so the lifetime and share of a mode that is scattered mostly that way can be far off.", "Tunnelling between branches is in the conductivity, and is left out of the shares of the heat and of the medians. Tunnelling isn't calculated again for any figure in grains, with one isotope or without four-phonon scattering.", "The grains' walls are taken to scatter every phonon.", "The heat capacity and the diffusivity too are the vibrations' alone.", "The supercells' electrons are smeared by 0.2 eV, which weakens any anomaly that comes from the Fermi surface.", "Wavevectors q are in the reciprocal axes of the conventional cell.", "The remaining notes are on the crystal's structure and ground state.", "r²SCAN can give a metal moments that are too large, or that the real one lacks, and can choose the wrong order."], "values": {"conductivity_W_per_m_K": 14, "isotopically_pure_conductivity_W_per_m_K": 15, "conductivity_in_100_nm_grains_W_per_m_K": 12, "lattice_thermal_diffusivity_mm2_per_s": 4.1, "isochoric_heat_capacity_MJ_per_m3_K": 3.55, "heat_carriers": {"median_free_path_nm": 12, "median_speed_km_per_s": 2.6, "median_lifetime_ps": 4.5, "percent_of_heat_capacity_that_carries_half_the_heat": 7.6}, "frequency_below_which_heat_is_carried_cm-1": {"50%": 154, "90%": 242}, "percent_of_heat_by_frequency_cm-1": {"0 to 50": 11, "50 to 100": 15, "100 to 150": 23, "150 to 200": 19, "200 to 250": 25, "250 to 300": 6}, "percent_of_heat_by_branch": {"1": 22, "2": 13, "3": 20, "4": 9, "5": 10, "6": 10, "7 to 12": 17}, "modes_that_carry_the_most_heat": [{"branch": 3, "at": "q = (2/15, 0, 0)", "equivalent_wavevectors": 6, "frequency_cm-1": 43, "speed_km_per_s": 5.4, "lifetime_ps": 39, "percent_of_heat": 2.2}, {"branch": 3, "at": "q = (1/15, 1/15, 1/15)", "equivalent_wavevectors": 8, "frequency_cm-1": 45, "speed_km_per_s": 6.6, "lifetime_ps": 17, "percent_of_heat": 2.0}, {"branch": 1, "at": "q = (1/15, 1/15, 1/15)", "equivalent_wavevectors": 8, "frequency_cm-1": 21, "speed_km_per_s": 3.1, "lifetime_ps": 48, "percent_of_heat": 1.3}, {"branch": 2, "at": "q = (1/15, 1/15, 1/15)", "equivalent_wavevectors": 8, "frequency_cm-1": 21, "speed_km_per_s": 3.1, "lifetime_ps": 48, "percent_of_heat": 1.3}, {"branch": 3, "at": "q = (1/5, 1/15, 1/15)", "equivalent_wavevectors": 24, "frequency_cm-1": 79, "speed_km_per_s": 6.1, "lifetime_ps": 5.6, "percent_of_heat": 1.3}, {"branch": 1, "at": "q = (1/5, 1/15, 1/15)", "equivalent_wavevectors": 24, "frequency_cm-1": 43, "speed_km_per_s": 3.9, "lifetime_ps": 14, "percent_of_heat": 1.2}, {"branch": 3, "at": "q = (1/3, 1/5, 1/15)", "equivalent_wavevectors": 48, "frequency_cm-1": 139, "speed_km_per_s": 5.3, "lifetime_ps": 3.5, "percent_of_heat": 1.1}, {"branch": 3, "at": "q = (4/15, 2/15, 0)", "equivalent_wavevectors": 24, "frequency_cm-1": 105, "speed_km_per_s": 5.8, "lifetime_ps": 5.7, "percent_of_heat": 1.1}], "heat_capacity_weighted_anharmonic_linewidth_percent_of_frequency": 0.96, "cubic_forces_at_classical_thermal_displacements_percent_of_harmonic": 20, "four_phonon_percent_of_heat_carrying_phonons_scattering": 21, "tunnelling_percent_of_conductivity": 3}, "structure": {"cell": {"a": 5.671}, "sites": [["Co", "8c", 0.25, 0.25, 0.25], ["Fe", "4a", 0, 0, 0], ["Ga", "4b", 0.5, 0.5, 0.5]], "relaxed_in": "r²SCAN", "starting_structure": "a measured one from the Crystallography Open Database"}, "ground_state": {"method": "r²SCAN", "program": "dft", "energy_above_hull_meV_per_atom": 0, "magnetic_order": "ferromagnetic"}, "notes_on_the_results": {"notes": ["The conductivity would be 42% higher without four-phonon scattering, and 9% lower in the relaxation-time approximation.", "Our own correction for the longest sound waves, which phono3py's mesh samples poorly, gives 4% of the conductivity.", "A separate calculation of its harmonic spectrum, by frozen waves, found no imaginary mode at its own wavevectors."]}, "run_times": {"this_property": ["Drawing of randomly displaced supercells: 1 s on 4 vCPUs (Intel Xeon).", "r²SCAN single point, 76 runs (spin-polarised): from 32 s (16 atoms, 100 k-points) to 12 min (32 atoms, 120 k-points) on 16 vCPUs, summing to 2.8 h.", "phono3py and FourPhonon, phonon Boltzmann transport with three-phonon scattering and randomly sampled four-phonon processes, after a fit of force constants to given forces (4 atoms, 3,375 three-phonon q-points): 72 s on 16 vCPUs (Intel Xeon).", "Together these used 45 vCPU-hours."]}}